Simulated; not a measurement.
{"formula": "Sn2SeS3", "space_group": "R-3m", "property": "orbital make-up of the electronic states", "method": {"name": "r²SCAN+rVV10, with Löwdin's projections of the states", "program": "our DFT code", "known_error": "In our tests on 61 crystals, our DFT code and VASP agreed within 0.05 eV on a centre and 1 point on a share nine times in ten, but another choice of orbitals often changes a share by 10 to 60% of itself, and typically moves a centre by 0.1 eV, or by 0.3 for an early metal's d and 0.7 for a metal's p."}, "notes": ["Our DFT code projects the states on free atoms' orbitals, made orthogonal by Löwdin's method, and our own script averages over energy, so counts and shares are approximate.", "A shell's centre is the mean energy of the middle 80% of its filled states, over all its element's atoms, and its marks are the means around their 10% and 90% points. Its count includes its share of the bonds, so a formally empty shell has one too.", "Energies are from the valence-band top, and states are counted down to −17 eV. A shell may have gaps between its marks, so its centre is a mean and needn't be a level. Weight in a distant band can pull a mark far out, and the centre too.", "The shares of the highest filled and the lowest empty state are means over any states that are degenerate with them. Those within 0.3 eV can differ, since a flatter band nearby can outweigh that state.", "The rest of the states lies in shells that aren't named, such as most elements' outer s, or in no orbital, as between the atoms.", "These states are calculated without spin–orbit coupling, which would split Se 4p and Sn 5p.", "The remaining notes are on the crystal's structure and ground state.", "The gap in r²SCAN+rVV10 is typically 20 to 30% too narrow, by our tests."], "values": {"filled_shells": {"Sn 5s": {"electrons_per_atom": 1.2, "centre_eV": -7.52, "lower_mark_eV": -13.5, "upper_mark_eV": -5.2}, "Sn 5p": {"electrons_per_atom": 2.0, "centre_eV": null, "lower_mark_eV": null, "upper_mark_eV": -1.8}, "Se 4p": {"electrons_per_atom": 4.4, "centre_eV": -1.75, "lower_mark_eV": -5.1, "upper_mark_eV": -0.2}, "S 3p": {"electrons_per_atom": 4.6, "centre_eV": -2.03, "lower_mark_eV": -5.3, "upper_mark_eV": -0.4}}, "shares_within_0.3_eV_of_the_valence_band_top_percent": {"S 3p": 55, "Se 4p": 42, "Sn 5p": 1, "the rest": 2}, "shares_within_0.3_eV_of_the_conduction_band_bottom_percent": {"Sn 5s": 39, "S 3p": 36, "Se 4p": 16, "Sn 5p": 1, "the rest": 8}, "shares_of_the_highest_filled_state_percent": {"S 3p": 69, "Se 4p": 29, "the rest": 2}, "shares_of_the_lowest_empty_state_percent": {"Sn 5s": 39, "S 3p": 36, "Se 4p": 17, "the rest": 8}}, "structure": {"cell": {"a": 7.4, "c": 18.388}, "sites": [["Sn", "3a", 0, 0, 0], ["Sn", "9e", 0.5, 0, 0], ["Se", "6c", 0, 0, 0.2453], ["S", "18h", 0.1662, 0.8338, 0.5879]], "relaxed_in": "r²SCAN+rVV10", "starting_structure": "a calculated one from the Alexandria database"}, "ground_state": {"method": "r²SCAN+rVV10", "program": "our DFT code", "energy_above_hull_meV_per_atom": 8, "magnetic_order": "none"}, "notes_on_the_results": {"notes": ["Part of Sn 5p lies far down, among the s bands, which pull its lower mark down to −12.7 eV, and can pull its centre too, which comes out at −5.50 eV, so neither is given as a value."]}, "run_times": {"this_property": ["Our DFT code, r²SCAN+rVV10 single point with density of states (12 atoms, 4×4×4 k-mesh, 9×9×9 k-mesh for the density of states): 22 s on 16 vCPUs (Intel Xeon)."]}}